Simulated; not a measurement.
{"material": "amorphous Ge₄₁Te₅₉", "family": "selector and phase-change alloys", "design": {"base": "Te", "second": "Ge", "second_percent": 41, "third": null, "third_percent": 0, "fourth": null, "fourth_percent": 0}, "nominal_atomic_percent": {"Ge": 41.0, "Te": 59.0}, "method": "One cell of this glass, which learned potentials quenched from the melt and DFT then relaxed. One cell's values scatter about the glass's. The melts were cooled under a load, which was chosen to bring six trial glasses near their measured densities. So fast a quench leaves more disorder than a real glass has, and the composition may really crystallise or unmix. VASP then calculated the cells in r²SCAN+rVV10 at one k-point, without spin. A cell counts as relaxed if no force is over 0.15 eV/Å. A learned potential proposes how the ions follow a strain or a field, and directions in which it slides are pinned. That can leave one cell's modulus a fifth too high. The moduli are Voigt's averages, an upper bound. Neighbours are counted within 0.4 Å of the sum of their covalent radii but not across four-membered rings, and their means are over the atoms. The mean bond length averages each kind of bond's median. The formation energy is from the elements' crystals and molecules, whose runs had their own cutoff and k-meshes, with no correction. The electrons' responses are plain r²SCAN's. The spectrum is of independent electrons on a finer mesh, with the empty bands raised by HSE06's shift. Tauc's line is fitted where α is 100,000 to 400,000 per cm. The index is at 1550 nm, from that spectrum alone. The index leaves out the defects' absorption, below the Tauc gap or under 0.25 eV in r²SCAN. A nearly gapless cell's index can be a fifth from the others'.", "check_against_measurements": {"summary": "Against measurements on chalcogenide films and glasses, this method's mean error, and its root-mean-square error in a change, were: density 3% low and 4% (32 cases, and 1 with no value); Young's modulus 14% low and 20% (32 cases); index 7% high and 11% (18 cases); dielectric constant κ 4% high and 24% (8 cases, and 2 with no value); Tauc gap 22% low and 29% (27 cases). Over amorphous materials of all sorts, they were 1% high and 2% for 50 bond lengths, and 1% high and 13% for 53 coordination numbers. Between like materials the Tauc gap did no better than predicting no change. There were too few cases to judge dielectric constant κ. No formation energy or thermal conductivity was compared.", "properties": {"density": {"bar": "met", "least_change_taken_as_resolved": "10%"}, "Young's modulus": {"bar": "missed, with an error in a change of 20%, against a bar of 13% and 44% for predicting no change", "least_change_taken_as_resolved": "22%"}, "refractive index": {"bar": "missed, with an error in a change of 11%, against a bar of 3.5% and 22% for predicting no change", "least_change_taken_as_resolved": "13%"}, "mean bond length": {"bar": "missed, with an error in a change of 2.7% among films, against a bar of 2% and 22% for predicting no change", "least_change_taken_as_resolved": "4%"}, "mean coordination number": {"bar": "missed, with an error in a change of 13% (15% among films), against a bar of 10% and 69% for predicting no change", "least_change_taken_as_resolved": "17%"}}, "failed": {"Tauc gap, between like materials": "an error in a change of 29%, against a bar of 9% and 24% for predicting no change"}}, "atoms_in_the_cell": {"Ge": 41, "Te": 59}, "density_g_per_cm3": 5.671, "youngs_modulus_gpa": 28.537, "mean_coordination": 2.96, "mean_bond_length_angstrom": 2.757, "formation_energy_ev_per_atom": 0.047, "bulk_modulus_gpa": 23.54, "shear_modulus_gpa": 10.993, "failures": [], "structure_from_the_learned_potential": {"cubic_cell_side_angstrom": 14.494, "positions_angstrom": {"Ge": [[13.108, 0.852, 9.36], [9.806, 4.922, 4.598], [9.904, 1.034, 4.291], [13.519, 13.731, 4.644], [13.403, 3.038, 4.391], [8.487, 3.705, 1.052], [3.585, 3.938, 12.27], [4.911, 5.619, 1.198], [7.633, 12.521, 3.384], [3.979, 9.846, 14.11], [1.477, 3.592, 1.17], [13.478, 4.979, 8.569], [2.489, 1.375, 4.524], [12.869, 10.279, 9.712], [11.626, 13.531, 12.896], [2.83, 10.817, 8.998], [5.442, 13.437, 4.267], [8.857, 7.735, 1.037], [7.084, 8.915, 6.093], [6.655, 6.238, 9.165], [0.378, 11.67, 1.054], [10.474, 11.088, 5.311], [0.781, 11.323, 11.973], [4.13, 13.093, 7.589], [6.502, 3.266, 4.473], [1.447, 7.256, 1.901], [4.471, 2.595, 10.146], [12.401, 9.633, 2.238], [4.604, 12.864, 11.369], [3.348, 7.615, 7.46], [4.662, 1.851, 1.121], [12.591, 5.56, 1.924], [10.296, 7.488, 7.675], [0.759, 1.233, 8.036], [5.844, 9.068, 2.593], [7.484, 11.781, 13.825], [7.403, 5.795, 12.416], [8.05, 0.365, 11.925], [3.161, 5.794, 9.218], [10.423, 11.125, 1.516], [11.008, 3.775, 11.767]], "Te": [[0.248, 1.375, 2.801], [7.021, 1.403, 9.671], [0.676, 3.551, 6.812], [9.28, 9.994, 7.503], [7.183, 1.458, 2.619], [8.786, 2.771, 6.015], [5.311, 11.383, 1.42], [3.124, 8.464, 3.571], [9.693, 5.745, 13.852], [2.75, 0.624, 9.698], [13.261, 6.03, 13.98], [13.888, 9.832, 4.397], [11.052, 7.452, 2.898], [8.888, 13.292, 5.649], [1.518, 9.388, 7.202], [13.439, 3.211, 13.045], [1.455, 11.656, 3.445], [3.389, 14.049, 2.695], [14.443, 9.038, 0.475], [5.16, 0.768, 6.148], [3.822, 6.299, 5.247], [6.067, 7.922, 0.129], [4.905, 11.261, 5.599], [8.185, 6.338, 6.705], [0.153, 5.63, 3.547], [8.161, 4.144, 10.378], [0.507, 12.183, 9.546], [12.368, 6.562, 6.473], [3.613, 3.589, 2.965], [6.318, 12.973, 9.243], [5.929, 14.301, 13.335], [9.028, 13.476, 1.322], [12.154, 1.203, 5.913], [5.582, 10.436, 12.019], [11.581, 2.967, 9.128], [10.746, 7.186, 10.214], [9.085, 12.537, 11.51], [8.45, 9.864, 3.245], [6.029, 3.785, 14.034], [11.244, 3.358, 2.436], [2.549, 6.053, 14.318], [4.676, 6.552, 11.225], [1.238, 13.866, 6.235], [1.382, 4.482, 10.621], [12.728, 10.905, 12.419], [12.641, 13.079, 1.072], [12.645, 11.893, 6.72], [14.237, 8.018, 10.462], [4.716, 4.085, 7.924], [8.2, 8.098, 10.798], [2.128, 12.577, 13.805], [2.127, 9.114, 11.323], [2.458, 1.852, 13.772], [7.549, 5.481, 3.051], [11.405, 13.428, 8.785], [5.455, 8.868, 8.367], [9.705, 9.76, 13.853], [9.859, 1.719, 13.228], [13.803, 0.499, 11.868]]}}, "structure_relaxed_by_dft": {"cubic_cell_side_angstrom": 14.544, "positions_angstrom": {"Ge": [[13.156, 0.826, 9.305], [9.937, 4.986, 4.725], [10.002, 1.046, 4.254], [13.55, 13.746, 4.549], [13.421, 3.149, 4.478], [8.525, 3.754, 1.266], [3.722, 3.829, 12.431], [4.956, 5.786, 1.298], [7.522, 12.747, 3.364], [3.524, 10.222, 14.154], [1.512, 3.689, 1.217], [13.738, 4.999, 8.636], [2.392, 1.482, 4.495], [12.904, 10.123, 9.55], [11.745, 13.48, 12.557], [2.861, 10.694, 9.005], [5.26, 13.395, 4.342], [8.9, 7.852, 1.026], [7.042, 8.799, 6.205], [6.734, 6.199, 9.36], [0.206, 11.648, 1.036], [10.423, 10.993, 5.216], [0.673, 11.296, 11.801], [4.088, 13.23, 7.665], [6.58, 3.386, 4.807], [1.612, 7.421, 1.821], [4.547, 2.473, 10.29], [12.477, 9.772, 2.235], [4.543, 12.973, 11.343], [3.429, 7.474, 7.593], [4.736, 1.745, 1.264], [12.622, 5.655, 1.985], [10.413, 7.629, 7.828], [0.754, 1.237, 7.992], [5.746, 9.388, 2.236], [7.448, 11.834, 13.851], [7.426, 5.657, 12.592], [8.129, 0.295, 11.928], [3.259, 5.686, 9.371], [10.552, 11.549, 1.674], [11.143, 3.783, 11.808]], "Te": [[0.199, 1.507, 2.744], [7.1, 1.318, 9.654], [0.774, 3.586, 6.784], [9.219, 10.05, 7.521], [7.182, 1.634, 2.895], [8.984, 2.781, 6.089], [5.092, 11.708, 1.271], [3.661, 8.099, 3.52], [9.717, 5.782, 13.968], [2.764, 0.549, 9.656], [13.239, 6.03, 14.032], [14.035, 9.717, 4.428], [11.068, 7.613, 2.914], [8.95, 13.286, 5.563], [1.601, 9.219, 7.189], [13.567, 3.17, 13.063], [1.387, 11.584, 3.449], [3.309, 14.187, 2.708], [14.386, 8.989, 0.377], [5.125, 0.76, 6.14], [4.083, 6.059, 5.539], [6.148, 8.062, 0.009], [4.696, 11.233, 5.632], [8.328, 6.323, 6.932], [0.257, 5.769, 3.463], [8.241, 4.1, 10.55], [0.47, 12.102, 9.322], [12.507, 6.777, 6.599], [3.679, 3.668, 2.913], [6.316, 12.983, 9.263], [5.933, 14.335, 13.308], [8.744, 13.652, 1.161], [12.231, 1.159, 5.919], [5.265, 10.514, 12.091], [11.739, 3.04, 9.188], [10.746, 7.457, 10.434], [9.032, 12.428, 11.527], [8.06, 10.073, 3.363], [6.079, 3.815, 14.166], [11.231, 3.434, 2.541], [2.668, 6.108, 14.314], [4.768, 6.558, 11.397], [1.222, 13.963, 6.129], [1.474, 4.318, 10.678], [12.704, 10.743, 12.256], [12.554, 13.28, 0.719], [12.66, 11.831, 6.553], [14.324, 7.881, 10.352], [4.888, 4.018, 8.107], [8.12, 8.087, 10.98], [1.964, 12.599, 13.743], [2.098, 9.061, 11.33], [2.539, 1.897, 13.885], [7.646, 5.553, 3.202], [11.448, 13.4, 8.791], [5.474, 8.829, 8.538], [9.857, 9.967, 14.125], [10.031, 1.608, 13.147], [14.015, 0.499, 11.801]]}}, "run_times": ["melt and quench on a learned NEP in LAMMPS, and an anneal on PET-MAD-S 1.6, 6 runs (100 atoms): 1,029 to 1,489 s each on 4 vCPUs (AMD EPYC).", "r²SCAN+rVV10 relaxation in VASP, 5 runs (100 atoms): 427 to 947 s each on 16 vCPUs (AMD EPYC).", "r²SCAN response to a field in VASP, 2 runs (100 atoms): 2,420 to 4,039 s each on 16 vCPUs (AMD EPYC, Intel Xeon).", "r²SCAN+rVV10 force constants in VASP, 2 runs (100 atoms): 514 to 825 s each on 16 vCPUs (AMD EPYC).", "r²SCAN+rVV10 elastic constants in VASP, 5 runs (100 atoms): 837 to 1,385 s each on 16 vCPUs (AMD EPYC, Intel Xeon).", "HSE06 levels in VASP, 3 runs (100 atoms): 156 to 191 s each on 16 vCPUs (AMD EPYC, Intel Xeon).", "r²SCAN optical spectrum in VASP, 3 runs (100 atoms): 464 to 550 s each on 16 vCPUs (AMD EPYC, Intel Xeon).", "r²SCAN response to a field in VASP, with no result: 56 s on 16 vCPUs (Intel Xeon)."]}